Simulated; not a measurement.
{"material": "amorphous Ti₅₃Ta₃₀Al₁₇ oxide", "family": "optical oxide films and glasses", "design": {"base": "Ti", "second": "Ta", "second_percent": 30, "third": "Al", "third_percent": 17, "fourth": null, "fourth_percent": 0}, "nominal_atomic_percent": {"Al": 5.55, "O": 67.37, "Ta": 9.79, "Ti": 17.29}, "method": "One cell of this glass, which learned potentials quenched from the melt and DFT then relaxed. One cell's values scatter about the glass's. Springs kept the hot anions from pairing. So fast a quench leaves more disorder than a real glass has, and the composition may really crystallise or unmix. VASP then calculated the cells in r²SCAN+rVV10 at one k-point, without spin. A cell counts as relaxed if no force is over 0.15 eV/Å. A learned potential proposes how the ions follow a strain or a field, and directions in which it slides are pinned. That can leave one cell's modulus a fifth too high. The moduli are Voigt's averages, an upper bound. Neighbours are counted within 1.32 times the cation's usual distance to its three nearest anions, and their means are over the cations. The mean bond length averages each kind of bond's median. The formation energy is from the elements' crystals and molecules, whose runs had their own cutoff and k-meshes, with no correction. The electrons' responses are plain r²SCAN's. The spectrum is of independent electrons on a finer mesh, with the empty bands raised by HSE06's shift. Tauc's line is fitted where α is 30,000 to 200,000 per cm, and no gap is given where it ends well below the cells' lowest transitions. The index is at 633 nm, from ε∞ in a finite field, with that spectrum's dispersion.", "check_against_measurements": {"summary": "Against measurements on dense films and bulk glasses of oxides and oxynitrides, this method's mean error, and its root-mean-square error in a change, were: density 1% low and 5% (45 cases); Young's modulus 18% low and 21% (29 cases); index 1% high and 3% (34 cases); dielectric constant κ 3% low and 37% (76 cases); Tauc gap 13% low and 23% (31 cases, and 1 with no value). Over amorphous materials of all sorts, they were 1% high and 2% for 50 bond lengths, and 1% high and 13% for 53 coordination numbers. No formation energy or thermal conductivity was compared.", "properties": {"density": {"bar": "met", "least_change_taken_as_resolved": "12%"}, "Young's modulus": {"bar": "missed, with an error in a change of 21% (23% among films), against a bar of 11% and 64% for predicting no change", "least_change_taken_as_resolved": "26%"}, "refractive index": {"bar": "missed, with an error in a change of 4.1% among films, against a bar of 3.5% and 19% for predicting no change", "least_change_taken_as_resolved": "7%"}, "dielectric constant κ": {"bar": "missed, with an error in a change of 37% (45% among films), against a bar of 15% and 90% for predicting no change", "least_change_taken_as_resolved": "57%"}, "Tauc gap": {"bar": "missed, with an error in a change of 23%, against a bar of 9% and 39% for predicting no change", "least_change_taken_as_resolved": "26%"}, "mean bond length": {"bar": "missed, with an error in a change of 2.7% among films, against a bar of 2% and 22% for predicting no change", "least_change_taken_as_resolved": "4%"}, "mean coordination number": {"bar": "missed, with an error in a change of 13% (15% among films), against a bar of 10% and 69% for predicting no change", "least_change_taken_as_resolved": "17%"}}}, "atoms_in_the_cell": {"Al": 6, "O": 68, "Ta": 10, "Ti": 17}, "density_g_per_cm3": 5.162, "youngs_modulus_gpa": 107.737, "mean_coordination": 5.364, "mean_bond_length_angstrom": 1.926, "formation_energy_ev_per_atom": -3.185, "static_dielectric_constant": 21.169, "refractive_index": 2.174, "tauc_gap_ev": 4.329, "bulk_modulus_gpa": 85.873, "shear_modulus_gpa": 41.729, "electronic_dielectric_constant": 4.5, "hse06_gap_between_levels_at_gamma_ev": 4.266, "failures": [], "structure_from_the_learned_potential": {"cubic_cell_side_angstrom": 10.772, "positions_angstrom": {"Al": [[2.256, 5.827, 2.223], [3.37, 0.371, 3.689], [4.726, 10.673, 0.973], [1.359, 0.37, 1.295], [6.404, 4.781, 8.747], [2.077, 4.938, 10.41]], "O": [[5.538, 4.051, 4.678], [9.561, 9.819, 6.295], [3.429, 0.998, 5.41], [1.036, 10.38, 7.904], [5.432, 3.319, 9.297], [0.671, 9.406, 0.909], [0.763, 0.907, 5.779], [3.138, 5.563, 3.815], [7.428, 5.975, 7.827], [4.368, 1.221, 8.341], [0.877, 0.671, 10.312], [10.39, 7.959, 9.346], [8.735, 9.606, 0.472], [4.929, 1.652, 0.632], [6.26, 5.779, 10.234], [4.899, 10.543, 2.772], [2.918, 9.597, 4.522], [10.34, 0.625, 2.116], [3.753, 9.722, 7.172], [4.948, 7.691, 8.734], [8.971, 5.931, 10.695], [10.421, 2.21, 8.46], [1.129, 4.281, 6.213], [6.935, 7.402, 1.247], [3.038, 10.185, 0.985], [0.598, 3.917, 10.415], [5.818, 5.533, 2.483], [10.559, 9.46, 3.895], [7.608, 8.095, 9.426], [2.498, 5.884, 8.962], [6.653, 10.275, 8.187], [8.811, 5.23, 2.289], [4.549, 7.706, 4.002], [1.397, 6.386, 0.601], [9.223, 1.838, 4.426], [9.427, 7.204, 6.969], [0.783, 6.773, 4.752], [5.957, 1.842, 6.388], [2.241, 7.628, 2.605], [2.107, 2.061, 1.101], [3.378, 6.825, 6.107], [7.973, 9.878, 3.04], [9.475, 10.385, 8.889], [5.858, 9.714, 0.027], [9.539, 4.985, 4.906], [4.895, 5.006, 7.742], [1.75, 0.511, 3.072], [6.57, 1.577, 4.068], [6.489, 6.32, 5.337], [7.546, 1.039, 10.341], [7.761, 3.572, 9.205], [6.018, 10.059, 5.43], [7.971, 3.924, 6.355], [3.639, 3.323, 6.254], [1.391, 8.636, 6.052], [9.792, 5.036, 8.254], [2.041, 2.244, 7.831], [0.671, 5.123, 2.662], [3.915, 2.213, 3.205], [6.929, 3.602, 1.046], [8.744, 7.39, 4.659], [2.935, 3.372, 9.751], [0.997, 2.893, 4.174], [9.957, 7.63, 2.016], [2.109, 8.675, 9.695], [4.117, 7.631, 0.574], [8.6, 1.557, 6.964], [3.143, 4.645, 1.188]], "Ta": [[8.21, 5.973, 5.963], [10.228, 8.307, 5.344], [5.336, 0.07, 7.1], [2.616, 7.737, 4.518], [7.317, 5.489, 1.229], [3.827, 6.506, 7.878], [9.621, 9.576, 2.097], [5.062, 5.905, 4.095], [5.829, 7.788, 10.53], [9.027, 6.8, 8.929]], "Ti": [[6.474, 10.551, 3.78], [7.824, 2.262, 5.489], [1.161, 2.405, 9.635], [9.083, 3.424, 8.006], [2.239, 10.259, 6.367], [2.4, 8.371, 0.692], [4.84, 2.499, 4.95], [10.107, 0.408, 7.339], [3.906, 2.935, 8.198], [10.281, 6.035, 1.411], [0.555, 9.606, 9.609], [7.843, 10.123, 9.727], [6.52, 2.465, 10.515], [1.885, 2.677, 6.036], [3.596, 2.826, 1.444], [0.464, 4.878, 4.567], [0.182, 1.286, 3.922]]}}, "structure_relaxed_by_dft": {"cubic_cell_side_angstrom": 10.76, "positions_angstrom": {"Al": [[2.268, 5.823, 2.214], [3.38, 0.345, 3.685], [4.721, 10.662, 0.97], [1.37, 0.38, 1.287], [6.371, 4.795, 8.751], [2.082, 4.937, 10.394]], "O": [[5.498, 4.047, 4.693], [9.531, 9.832, 6.271], [3.479, 0.956, 5.416], [1.043, 10.364, 7.889], [5.405, 3.322, 9.299], [0.676, 9.409, 0.91], [0.776, 0.92, 5.777], [3.114, 5.553, 3.811], [7.418, 5.973, 7.832], [4.346, 1.209, 8.322], [0.892, 0.676, 10.284], [10.385, 7.963, 9.346], [8.72, 9.608, 0.48], [4.912, 1.645, 0.622], [6.238, 5.773, 10.251], [4.891, 10.526, 2.767], [2.867, 9.581, 4.515], [10.342, 0.635, 2.097], [3.744, 9.677, 7.164], [4.955, 7.683, 8.75], [8.949, 5.914, 10.675], [10.391, 2.223, 8.451], [1.135, 4.315, 6.201], [6.953, 7.39, 1.275], [3.033, 10.181, 0.973], [0.58, 3.945, 10.424], [5.827, 5.517, 2.511], [10.562, 9.478, 3.899], [7.603, 8.085, 9.436], [2.48, 5.879, 8.946], [6.639, 10.265, 8.182], [8.833, 5.203, 2.28], [4.533, 7.711, 3.956], [1.421, 6.393, 0.597], [9.216, 1.815, 4.424], [9.416, 7.222, 6.961], [0.767, 6.76, 4.722], [5.963, 1.824, 6.383], [2.232, 7.623, 2.596], [2.093, 2.081, 1.106], [3.415, 6.801, 6.064], [7.99, 9.864, 3.054], [9.474, 10.388, 8.872], [5.872, 9.71, 0.043], [9.526, 4.947, 4.893], [4.864, 5.032, 7.754], [1.764, 0.523, 3.067], [6.554, 1.556, 4.066], [6.49, 6.318, 5.338], [7.549, 1.053, 10.323], [7.729, 3.587, 9.207], [6.021, 10.029, 5.42], [7.945, 3.925, 6.36], [3.627, 3.286, 6.252], [1.381, 8.592, 6.063], [9.782, 5.043, 8.215], [2.012, 2.27, 7.831], [0.691, 5.098, 2.639], [3.911, 2.2, 3.19], [6.9, 3.587, 1.074], [8.759, 7.359, 4.636], [2.913, 3.37, 9.751], [0.994, 2.888, 4.171], [9.971, 7.602, 1.997], [2.115, 8.658, 9.679], [4.117, 7.629, 0.594], [8.584, 1.565, 6.958], [3.159, 4.653, 1.174]], "Ta": [[8.211, 5.958, 5.964], [10.221, 8.299, 5.345], [5.323, 0.061, 7.077], [2.593, 7.707, 4.517], [7.314, 5.474, 1.237], [3.801, 6.54, 7.876], [9.633, 9.543, 2.09], [5.049, 5.917, 4.112], [5.84, 7.785, 10.538], [9.015, 6.806, 8.921]], "Ti": [[6.475, 10.517, 3.768], [7.817, 2.259, 5.474], [1.137, 2.427, 9.63], [9.053, 3.432, 8.008], [2.236, 10.239, 6.358], [2.406, 8.35, 0.698], [4.841, 2.473, 4.922], [10.093, 0.42, 7.311], [3.888, 2.924, 8.188], [10.281, 5.999, 1.387], [0.566, 9.603, 9.588], [7.84, 10.127, 9.715], [6.506, 2.47, 10.51], [1.86, 2.695, 6.032], [3.596, 2.831, 1.434], [0.463, 4.854, 4.538], [0.177, 1.262, 3.891]]}}, "run_times": ["melt and quench on the learned potential PET-MAD-S 1.6 (with VASP's single points, to correct its pressure), 6 runs (98 to 104 atoms): 6,230 to 6,889 s each on 4 vCPUs (AMD EPYC).", "r²SCAN+rVV10 relaxation in VASP, 6 runs (98 to 104 atoms): 602 to 1,978 s each on 16 vCPUs (AMD EPYC, Intel Xeon).", "r²SCAN response to a field in VASP, 4 runs (98 to 104 atoms): 1,147 to 2,300 s each on 16 vCPUs (AMD EPYC, Intel Xeon).", "r²SCAN+rVV10 force constants in VASP, 4 runs (98 to 104 atoms): 665 to 764 s each on 16 vCPUs (AMD EPYC).", "r²SCAN+rVV10 elastic constants in VASP, 6 runs (98 to 104 atoms): 1,020 to 4,353 s each on 16 vCPUs (AMD EPYC, Intel Xeon).", "HSE06 levels in VASP, 4 runs (98 to 104 atoms): 202 to 397 s each on 16 vCPUs (AMD EPYC).", "r²SCAN optical spectrum in VASP, 4 runs (98 to 104 atoms): 655 to 1,087 s each on 16 vCPUs (AMD EPYC)."]}